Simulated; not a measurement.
{"formula": "Co3Ni2Ir4", "space_group": "C2/m", "property": "magnetocrystalline anisotropy and orbital moments", "method": {"name": "r²SCAN with spin–orbit coupling, in the projected form, by second variation, summed by tetrahedra, without the spins' canting", "program": "dft", "known_error": "On 20 ferromagnetic metals in our tests, given their measured structures and orders, it had the measured easy direction for 16 and the anisotropy constant within a factor of two for 10, but another order can reverse its sign. r²SCAN has no unique form for spins that can tilt. On 60 random magnets with small cells, in the DFT code but with smearing, older PAW data and coarser k-meshes, the spin–orbit part in its multicollinear form, which we trust less, differed from the projected form's by a median of 21%, and had the other sign for 6."}, "notes": ["The anisotropy field is 2K/M, the magnetic hardness is √(K/μ₀M²), and the bound on the energy product is for a coercivity as large as that field.", "With so heavy an element, second variation can be a third off a self-consistent result.", "The anisotropy is for 0 K, and includes the dipolar energy. We haven't tested the orbital moments against measurements.", "An element's sites are numbered as they come in the structure.", "The remaining notes are on the crystal's structure and ground state.", "r²SCAN puts the magnetic metals Cr, Fe and Co too low in energy beside many of their compounds, so one that has been made can seem unstable, most of all where that element is among its competing phases.", "r²SCAN can give a metal moments that are too large, or that the real one lacks, and can choose the wrong order."], "values": {"anisotropy_constant_MJ_per_m3": 6.55, "anisotropy_energy_meV_per_magnetic_atom": 0.92, "easy_axis": "[0.14 0 1]", "hard_axis": "[301]", "direction_is_clear_of_the_k_point_error": true, "anisotropy_field_T": 17, "magnetic_hardness_parameter": 2.98, "bound_on_the_energy_product_kJ_per_m3": 185, "spin_magnetisation_T": 0.96, "orbital_moments_μB": {"spins along [0.14 0 1]": {"Co1": 0.107, "Co2": 0.092, "Ni": 0.059, "Ir1": 0.034, "Ir2": 0.045}, "spins along b": {"Co1": 0.094, "Co2": 0.085, "Ni": 0.038, "Ir1": 0.056, "Ir2": 0.051}}}, "structure": {"cell": {"a": 13.537, "b": 2.653, "c": 6.97, "beta": 115.47}, "sites": [["Co", "2a", 0, 0, 0], ["Co", "4i", 0.1482, 0, 0.671], ["Ni", "4i", 0.3323, 0, 0.0065], ["Ir", "4i", 0.1875, 0, 0.3247], ["Ir", "4i", 0.4825, 0, 0.6698]], "relaxed_in": "r²SCAN", "starting_structure": "a calculated one from the Alexandria database"}, "ground_state": {"method": "r²SCAN", "program": "dft", "energy_above_hull_meV_per_atom": 66, "magnetic_order": "ferromagnetic"}, "notes_on_the_results": {"notes": ["Spin–orbit coupling is added to the collinear state by second variation. In r²SCAN the spin moments within atomic spheres are Co1 1.97, Co2 2.05, Ni 0.94, Ir1 0.42, Ir2 0.52 μB. The magnetic atoms are taken to be those of Co1, Co2 and Ni.", "The easiest direction is [0.14 0 1]. Spins along b cost 0.92 meV per magnetic atom more, and along [301], the hardest, 1.10. The barrier between the first two is K = 6.55 MJ/m³, to within about 0.28 from the k-points and how they are summed.", "In meV per magnetic atom, the energy along b less that along [0.14 0 1] is made of +0.97 from spin–orbit coupling in second variation with smearing, −0.04 from removing the smearing and −0.01 from the dipolar fields between the atoms (without a sample's shape). Half the change in each element's spin–orbit energy is Co −0.35, Ni −0.01, Ir +1.31. That splits what two elements cause together equally between them, and would add up to the first part if second order were exact.", "Orbital moments are means over a site's atoms, projected on orthogonalised (Löwdin) atomic orbitals, in second variation, and positive where parallel to the atom's spin.", "The dipolar part is summed over the spin density of the run without spin–orbit coupling. It leaves out each atom's field on itself, taking an atom to be all the points that lie nearest to it.", "In its projected form, r²SCAN sees the spin density only along the direction that is being tested, so a tilt of the spins away from that direction has no exchange field. Symmetry lets the spins cant when they lie along some of these directions. The projected form leaves out the energy of that canting, which can exceed the whole anisotropy, and reverse its sign.", "The finest k-mesh has 3,240 points. The directions' energies are summed on it by tetrahedra, which have no smearing but converge more slowly with the k-mesh. The density, the spin and orbital moments and the elements' shares have a Gaussian smearing of 0.1 eV. The PAW data and the cutoff, of 627 eV, are the defaults of the DFT code."]}, "run_times": {"this_property": ["r²SCAN single point (9 atoms, 405 k-points, spin-polarised): 26 s on 8 vCPUs (Intel Xeon).", "NumPy and SciPy, dipolar sum over the spin density: 3 s on 8 vCPUs (Intel Xeon).", "r²SCAN single point with force-theorem magnetic anisotropy, continued from the converged state (9 atoms, 405 k-points, 3,240-point k-mesh for the non-self-consistent bands, spin-polarised): 5.1 min on 8 vCPUs (Intel Xeon).", "Together these used 44 vCPU-minutes."]}}